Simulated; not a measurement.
{"formula": "Li2MgPuSe4", "space_group": "P2/m", "property": "relaxed structure and formation energy", "method": {"name": "r²SCAN", "program": "dft", "known_error": "On compounds of Pa to Cm in our tests, with or without rVV10, it missed over 50 measured formation enthalpies by 0.07 to 0.08 eV per atom and 147 volumes by 2.2% on average."}, "notes": ["A learned potential took the relaxation's first steps, and DFT finished it. No distortion of lower symmetry was looked for, except any that an order of spins or orbitals brings, so the crystal may be unstable against one.", "The values with spin–orbit coupling rest on a further run, with no atom moved and the spins started along c. All the others leave it out. With Pa to Cm we haven't tested the coupling's effect on the formation energy against measurement, and it can differ much between functionals and between programs.", "The hull is built from a list of measured and predicted phases of these elements, in the same method. Most of those were relaxed by a learned potential and then loosely by DFT, which in a few left the potential's cell as it was.", "In our tests the cohesive energies of Th to Cm missed by up to 1 eV per atom.", "The density takes Pu's mass number as 244.", "A label such as Li1 counts that element's sites, in the structure's order.", "Our list of phases has no other structure of this formula, so none was compared.", "A partly filled 5f shell has several states in r²SCAN, and a calculation can end in one that is up to 0.1 eV per atom above the lowest, with another gap and another ranking of the magnetic orders.", "The moments on plutonium are the spins alone, without the orbital moment, which opposes the spin and is usually as large or larger. The real moments on plutonium, and their order, may be quite different, or they may vanish. With five 5f electrons plutonium's real moment is about 1 μB at most, and with six it is zero, so a larger spin here doesn't mean a larger real moment.", "Plutonium has no stable isotope, so this crystal is radioactive.", "r²SCAN can choose the wrong magnetic order, or give one to a crystal that really has none."], "values": {"formation_energy_eV_per_atom": -1.503, "energy_above_hull_meV_per_atom": 24, "cohesive_energy_eV_per_atom": 3.78, "band_gap_eV": 0.7, "gap_is_direct": false, "least_direct_gap_eV": 0.78, "density_g_per_cm3": 5.62, "volume_Å3_per_atom": 22.08, "magnetic_order": "antiferromagnetic", "kind_of_order_is_decided_in_this_method": true, "net_moment_μB_per_formula_unit": 0.0, "formation_energy_with_spin_orbit_eV_per_atom": -1.509, "band_gap_with_spin_orbit_eV": 0.68, "dimensions_of_bonding": 3, "is_polar": false, "nearest_neighbours_Å": {"Mg–Se": 2.76, "Li–Se": 2.77, "Pu–Se": 2.77}, "neighbours": {"Li1": "6 Se (2 at 2.77 and 4 at 2.81 Å) [LiSe₆ octahedron]", "Li2": "6 Se (2 at 2.78 and 4 at 2.87 Å) [LiSe₆ octahedron]", "Mg": "6 Se (2 at 2.76 and 4 at 2.78 Å) [MgSe₆ octahedron, angles 87 to 93°]", "Pu": "6 Se (2 at 2.77 and 4 at 2.83 Å) [PuSe₆ octahedron]", "Se1": "3 Li (1 at 2.77 and 2 at 2.87 Å), 1 Pu at 2.77 Å and 2 Mg at 2.78 Å", "Se2": "1 Mg at 2.76 Å, 3 Li (1 at 2.78 and 2 at 2.81 Å) and 2 Pu at 2.83 Å"}, "shortest_distances_of_other_pairs_Å": {"Li–Mg": 3.95, "Li–Pu": 3.95, "Li–Li": 3.95, "Mg–Pu": 3.95}, "lowest_mixture_of_other_formulas": [{"formula": "Li2Se", "space_group": "Fm-3m", "share_of_atoms": 0.375, "formation_energy_eV_per_atom": -1.429, "structure_is_from": "the Materials Project"}, {"formula": "PuSe2", "space_group": "P2_1/c", "share_of_atoms": 0.375, "formation_energy_eV_per_atom": -1.661, "structure_is_by_analogy": true}, {"formula": "MgSe", "space_group": "P6_3mc", "share_of_atoms": 0.25, "formation_energy_eV_per_atom": -1.473, "structure_is_from": "the Materials Project"}], "energy_above_that_mixture_meV_per_atom": 24}, "structure": {"cell": {"a": 6.788, "b": 4.038, "c": 6.818, "beta": 109.07}, "sites": [["Li", "1a", 0, 0, 0], ["Li", "1e", 0.5, 0.5, 0], ["Mg", "1f", 0, 0.5, 0.5], ["Pu", "1g", 0.5, 0, 0.5], ["Se", "2m", 0.2419, 0, 0.7426], ["Se", "2n", 0.2472, 0.5, 0.2488]], "relaxed_in": "r²SCAN", "before_relaxation": {"source": "a calculated one from the Alexandria database", "space_group": "P2/m", "cell": {"a": 6.806, "b": 4.028, "c": 6.831, "beta": 109.5}, "sites": [["Li", "1a", 0, 0, 0], ["Li", "1e", 0.5, 0.5, 0], ["Mg", "1f", 0, 0.5, 0.5], ["Pu", "1g", 0.5, 0, 0.5], ["Se", "2m", 0.2427, 0, 0.7433], ["Se", "2n", 0.2473, 0.5, 0.2465]]}}, "notes_on_the_results": {"notes": ["Through its 6 Se, Li1 shares edges with 6 Li, 4 Mg and 2 Pu, and corners with 6 Pu. Through its 6 Se, Li2 shares edges with 6 Li, 2 Mg and 4 Pu, and corners with 6 Mg. Through its 6 Se, Mg shares edges with 6 Li, 2 Mg and 4 Pu, and corners with 6 Li. Through its 6 Se, Pu shares edges with 6 Li, 4 Mg and 2 Pu, and corners with 6 Li.", "The formation energy is relative to bcc Li, hcp Mg, distorted δ-Pu (not its usual form, antiferromagnetic in r²SCAN, unlike the real metal) and trigonal Se.", "The MgSe in the mixture lies 11 meV per atom below a measured form, which is in space group Fm-3m (COD 9008673).", "Its gap is called direct or indirect in the zone of the magnetic cell, which is twice as large as the crystal's primitive cell and folds its bands. r²SCAN puts the filled 5f levels of plutonium too high and the empty ones too low, so the real gap may be much wider than r²SCAN's."]}, "run_times": {"relaxation_and_ground_state": ["The learned potential PET-OMat, first guess at the structure, which DFT may not use (8 atoms): 9 s on 4 vCPUs (AMD EPYC).", "r²SCAN single point, 10 runs (8 atoms, spin-polarised): from 52 s to 98 s (both of those: 120 k-points, light settings) on 4 vCPUs (Intel Xeon), summing to 12 min.", "r²SCAN single point, 13 runs (spin-polarised): from 19 s (16 atoms, 60 k-points, light settings) to 68 s (32 atoms, 35 k-points, light settings) on 16 vCPUs (Intel Xeon), summing to 8.0 min.", "r²SCAN relaxation (8 atoms, 120 k-points, spin-polarised, 6 steps): 2.5 min on 16 vCPUs (Intel Xeon).", "r²SCAN single point with band energies, 3 runs (16 atoms, spin-polarised): from 30 s (45 k-points, bands at 14 k-points) to 66 s (120 k-points, bands at 145 k-points) on 16 vCPUs (Intel Xeon), summing to 2.6 min.", "r²SCAN+SOC single point with band energies (16 atoms, 45 k-points, bands at 14 k-points): 7.3 min on 16 vCPUs (Intel Xeon).", "Together these used 6.3 vCPU-hours."]}}